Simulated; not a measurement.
{"formula": "Ba6PdAg2N", "space_group": "P2_1/c", "property": "Bader charges", "method": {"name": "r²SCAN, with Bader's analysis of the density", "program": "our DFT code", "known_error": "In our tests on over 100 crystals, our DFT code's and VASP's mean charges of an element differed by 0.01 e in the median, and by about 0.3 e at most, in perchlorates, where our DFT code's match a calculation with all the electrons."}, "notes": ["A Bader charge is not an oxidation state: in a salt it's usually smaller, and in an alloy it also counts how the atoms share the space.", "Our own script averages the atoms' charges, and gives any maximum of the density on a bond between two like atoms of a non-metal or metalloid to those atoms.", "Electrons between the atoms, as in an electride, count as an atom's unless the density has a maximum there."], "values": {"mean_charges_e": {"Ba": 1.07, "Pd": -1.51, "Ag": -1.52, "N": -1.87}, "mean_basin_volumes_Å3": {"Ba": 34.4, "Pd": 40.1, "Ag": 51.4, "N": 21.1}}, "structure": {"cell": {"a": 7.77, "b": 8.413, "c": 13.69, "beta": 124.18}, "sites": [["Ba", "4e", 0.1576, 0.1759, 0.4501], ["Ba", "4e", 0.2751, 0.7088, 0.4467], ["Ba", "4e", 0.3715, 0.0265, 0.2677], ["Pd", "2a", 0, 0, 0], ["Ag", "4e", 0.2135, 0.086, 0.7491], ["N", "2d", 0.5, 0, 0.5]], "relaxed_in": "r²SCAN", "starting_structure": "a calculated one from the Alexandria database"}, "ground_state": {"method": "r²SCAN", "program": "our DFT code", "energy_above_hull_meV_per_atom": 69, "magnetic_order": "none"}, "run_times": {"this_property": ["Our DFT code, r²SCAN single point with Bader charges (20 atoms, 126 k-points): 59 s on 16 vCPUs (Intel Xeon)."]}}